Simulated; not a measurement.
{"formula": "Na4BaBr6", "space_group": "Cmcm", "property": "spin–orbit splittings at the band edges", "method": {"name": "r²SCAN with spin–orbit coupling", "program": "dft", "known_error": "In our tests on 11 semiconductors with no atom heavier than tellurium, r²SCAN's split-off energies were typically 5% under the measured ones (in Carrier and Wei, arXiv:cond-mat/0403409), while its gaps are usually too narrow, and its spin splittings have had only one test against measurement (Sakano et al., arXiv:1205.3005)."}, "notes": ["The bands, and so the gap, were made self-consistent with spin–orbit coupling, with no atom moved.", "The crystal has an inversion, which with time reversal keeps every level twofold, so no band's spins are split.", "Coordinates of k are in the reciprocal axes of the conventional cell.", "The remaining notes are on the crystal's structure and ground state.", "The gap of a halide in r²SCAN+rVV10 is typically 25 to 35% too narrow, by our tests."], "structure": {"cell": {"a": 4.317, "b": 13.681, "c": 21.107}, "sites": [["Na", "8f", 0, 0.0936, 0.1233], ["Na", "8f", 0, 0.3606, 0.0383], ["Ba", "4c", 0, 0.8392, 0.25], ["Br", "4a", 0, 0, 0], ["Br", "4c", 0, 0.1675, 0.25], ["Br", "8f", 0, 0.2686, 0.5885], ["Br", "8f", 0, 0.4534, 0.1603]], "relaxed_in": "r²SCAN+rVV10", "starting_structure": "a calculated one from the Alexandria database"}, "values": {"r²SCAN_gap_without_the_coupling_eV": 4.81, "r²SCAN_gap_with_the_coupling_eV": 4.67, "valence_top_at": "Γ", "conduction_bottom_at": "zone-boundary point k = (0, 1, 0)", "valence_spin_splitting_meV": 0, "valence_spin_splitting_coefficient_α_eV_Å": 0, "conduction_spin_splitting_meV": 0, "conduction_spin_splitting_coefficient_α_eV_Å": 0}, "ground_state": {"method": "r²SCAN+rVV10", "program": "dft", "energy_above_hull_meV_per_atom": 20, "magnetic_order": "none"}, "notes_on_the_results": {"notes": ["Without the coupling, neither edge is a threefold level that lies clear of the other bands, so no split-off energy is given."]}, "run_times": {"this_property": ["r²SCAN single point (22 atoms, 24 k-points): 17 s on 4 vCPUs (AMD EPYC).", "r²SCAN single point (22 atoms, 96 k-points): 9 s on 16 vCPUs (AMD EPYC).", "r²SCAN single point with band energies, 2 runs (22 atoms, 24 k-points): 8 s (bands at 13 k-points) and 25 s (bands at 43 k-points) on 16 vCPUs.", "r²SCAN+SOC single point with band energies (22 atoms, 24 k-points, with a search for the band edges over many further k-points): 15 s on 16 vCPUs (AMD EPYC).", "Together these used 16 vCPU-minutes."]}}